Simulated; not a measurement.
{"formula": "KMoH2Cl8", "space_group": "P-1", "property": "relaxed structure and formation energy", "method": {"name": "r²SCAN+U+rVV10 (U = 2.7 eV on Mo)", "program": "dft", "known_error": "On oxides and halides with a U in our tests, it missed measured formation enthalpies by 0.03 eV per atom and volumes by 2% on average. Its competing phases and elements may have used any of our builds. Put on one zero, their energies agreed within 0.13 meV per atom in nine of ten, but about one magnetic run in fifty ended in another state."}, "notes": ["DFT took every step of the relaxation. No distortion of lower symmetry was looked for, except any that an order of spins or orbitals brings, so the crystal may be unstable against one.", "The hull is built from a list of measured and predicted phases of these elements, in the same method. Most of those were relaxed by a learned potential and then loosely by DFT, which in a few left the potential's cell as it was.", "The energies of the metals with a U, and of O₂, F₂ and Cl₂, each have a shift that is fitted to measured formation enthalpies.", "A label such as Cl1 counts that element's sites, in the structure's order.", "The formation energy is relative to bcc K, Mo's fitted energy, H₂ molecules and Cl₂'s fitted energy.", "Our list of phases has no other structure of this formula, so none was compared.", "r²SCAN+U+rVV10 can choose the wrong magnetic order, or give one to a crystal that really has none."], "caution": "Some of these results are doubtful; see the notes after them.", "values": {"formation_energy_eV_per_atom": -1.014, "energy_above_hull_meV_per_atom": 31, "band_gap_eV": 1.07, "gap_is_direct": false, "least_direct_gap_eV": 1.11, "density_g_per_cm3": 2.27, "volume_Å3_per_atom": 25.6, "magnetic_order": "ferromagnetic", "kind_of_order_is_decided_in_this_method": false, "net_moment_μB_per_formula_unit": 1.0, "dimensions_of_bonding": 2, "is_polar": false, "nearest_neighbours_Å": {"H–Cl": 1.31, "Mo–Cl": 2.28, "K–Cl": 3.11}, "neighbours": {"K": "8 Cl (6 at 3.11 to 3.15 and 2 at 3.82 Å)", "Mo": "6 Cl (2 at 2.28, 2 at 2.36 and 2 at 2.40 Å) [MoCl₆ octahedron]", "H": "1 Cl at 1.31 Å, facing 1 Cl at 2.16 Å (Cl–H···Cl 170°)", "Cl1": "1 H at 2.16 Å (bonded to another atom), 1 Mo at 2.40 Å and 1 K at 3.15 Å", "Cl2": "1 Mo at 2.36 Å and 1 K at 3.11 Å", "Cl3": "1 Mo at 2.28 Å", "Cl4": "1 H at 1.31 Å and 2 K at 3.14 and 3.82 Å (K–Cl–K 124°)"}, "lowest_mixture_of_other_formulas": [{"formula": "K2MoCl6", "space_group": "I4/m", "share_of_atoms": 0.375, "formation_energy_eV_per_atom": -1.676, "structure_is_from": "our own calculations"}, {"formula": "HCl", "space_group": "Cmc2_1", "share_of_atoms": 0.333, "formation_energy_eV_per_atom": -0.576, "structure_is_from": "the Materials Project"}, {"formula": "MoCl5", "space_group": "P-1", "share_of_atoms": 0.25, "formation_energy_eV_per_atom": -0.9, "structure_is_from": "the Materials Project"}, {"formula": "Cl2", "share_of_atoms": 0.042}], "energy_above_that_mixture_meV_per_atom": 31, "lower_form_from_a_second_start": {"space_group": "P-1", "cell": {"a": 6.498, "b": 6.419, "c": 6.903, "alpha": 80.18, "beta": 91.35, "gamma": 84.33}, "sites": [["K", "1a", 0, 0, 0], ["Mo", "1g", 0, 0.5, 0.5], ["H", "2i", 0.3733, 0.3611, 0.19], ["Cl", "2i", 0.2808, 0.6361, 0.3211], ["Cl", "2i", 0.1953, 0.1705, 0.5887], ["Cl", "2i", 0.1298, 0.6024, 0.7804], ["Cl", "2i", 0.4164, 0.1938, 0.1072]]}}, "structure": {"cell": {"a": 6.147, "b": 6.844, "c": 7.71, "alpha": 72.32, "beta": 83.74, "gamma": 88.23}, "sites": [["K", "1a", 0, 0, 0], ["Mo", "1g", 0, 0.5, 0.5], ["H", "2i", 0.3415, 0.2827, 0.1894], ["Cl", "2i", 0.195, 0.5702, 0.2011], ["Cl", "2i", 0.1632, 0.1733, 0.5856], ["Cl", "2i", 0.2829, 0.6341, 0.5966], ["Cl", "2i", 0.4116, 0.1129, 0.1581]], "relaxed_in": "r²SCAN+U+rVV10 (U = 2.7 eV on Mo)", "before_relaxation": {"source": "a calculated one from the Alexandria database", "space_group": "P-1", "cell": {"a": 6.764, "b": 7.376, "c": 7.823, "alpha": 70.95, "beta": 85.79, "gamma": 84.54}, "sites": [["K", "1a", 0, 0, 0], ["Mo", "1g", 0, 0.5, 0.5], ["H", "2i", 0.3041, 0.2998, 0.1669], ["Cl", "2i", 0.1619, 0.5621, 0.2043], ["Cl", "2i", 0.1657, 0.1898, 0.5925], ["Cl", "2i", 0.2591, 0.6195, 0.5935], ["Cl", "2i", 0.3832, 0.1441, 0.1338]]}}, "notes_on_the_results": {"notes": ["Another state ties with parallel spins, which are shown by convention.", "The lowest orders that were compared lie within 1 meV per magnetic atom of each other, so in this method the crystal would order only below about 10 K, if at all, unless other pairs of spins couple more strongly.", "The strongest bonds, judged by their lengths, form layers, and the shortest contact between those is H–Cl at 2.16 Å. Between atoms other than H it is Cl–Cl at 3.46 Å.", "Started from a learned potential's guess instead, DFT relaxes the crystal into another form, with space group P-1 and 23.51 Å³ per atom, which is 15 meV per atom lower, and which the energy above the hull doesn't count. That form is ferromagnetic, with moments of up to 0.77 μB within atomic spheres.", "Neighbours in that form: K has 8 Cl at 3.20 to 3.30 Å [KCl₈ cube]. Mo has 6 Cl (2 at 2.31, 2 at 2.33 and 2 at 2.38 Å) [MoCl₆ octahedron]. H has 1 Cl at 1.31 Å, and faces 1 Cl at 2.16 Å (Cl–H···Cl 176°). Cl1 has 1 H at 2.16 Å on another atom, 1 Mo at 2.38 Å and 1 K at 3.30 Å. Cl2 and Cl3 have 1 Mo at 2.31 to 2.33 Å and 1 K at 3.20 to 3.24 Å. Cl4 has 1 H at 1.31 Å and 1 K at 3.21 Å.", "In that form the strongest bonds, judged by their lengths, form layers, and the shortest contact between those is Cl–Cl at 3.22 Å.", "The other values and the later notes are of the crystal, and not of that form.", "The magnetic order is undecided, since the lowest states are too close to rank with confidence.", "The gap depends on the order: in r²SCAN+U+rVV10 and on the same k-points, another state, with opposed spins and no net moment, has a gap that is 0.07 eV wider.", "Occupations of the d shells' natural orbitals, out of 1 for each spin, with U = 2.7 eV on Mo: Mo, majority 0.98, 0.50, 0.45, 0.40, 0.37 and minority 0.46, 0.44, 0.30, 0.28, 0.20.", "The electrons with a U may settle in several states, and this is the lowest that a search found in this cell.", "The band gap is indirect, from a point near k = (0.26, −0.37, 0.15) to Γ. Both edges of the gap belong to the majority spin. The least direct gap within one spin lies at the zone-boundary point k = (0, 0, 0.5). Here k is in the reciprocal axes of the conventional cell.", "The gap in r²SCAN+U+rVV10 may be too narrow, but a U on Mo or W can also open a gap in a crystal that is really a metal."]}, "run_times": {"relaxation_and_ground_state": ["The learned potential PET-MAD, first guess at the structure, which DFT may not use (12 atoms): 33 s on 4 vCPUs (AMD EPYC).", "r²SCAN+U+rVV10 single point, 38 runs (spin-polarised): from 4 s (12 atoms, 36 k-points, light settings) to 22 s (48 atoms, 10 k-points, light settings) on 16 vCPUs, summing to 6.3 min.", "r²SCAN+U+rVV10 single point, 6 runs (12 atoms, light settings): from 7 s (36 k-points) to 16 s (3×3×3 k-mesh, spin-polarised) on 4 vCPUs, summing to 68 s.", "r²SCAN+U+rVV10 search for the lowest filling of the orbitals, 4 runs (12 atoms, spin-polarised, light settings): from 24 s to 3.4 min (both of those: 12 k-points) on 4 vCPUs, summing to 6.0 min.", "r²SCAN+U+rVV10 relaxation, 10 runs (spin-polarised): from 9 s (12 atoms, 24 k-points, 2 steps) to 2.0 min (48 atoms, 48 k-points, 2 steps) on 16 vCPUs, summing to 6.2 min.", "r²SCAN+U+rVV10 single point with band energies, 2 runs (12 atoms, 144 k-points, spin-polarised): 13 s (bands at 118 k-points) and 30 s (bands at 53 k-points) on 16 vCPUs.", "Together these used 4.0 vCPU-hours."]}}